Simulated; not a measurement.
{"formula": "Mg2P2Se6", "space_group": "R-3", "property": "Raman spectrum", "method": {"name": "harmonic modes at Γ, from force constants by displacements in r²SCAN+rVV10, and Born charges and Raman tensors by perturbation theory in r²SCAN, with Placzek's formula for a powder's areas at 532 nm and 300 K, off resonance", "program": "The DFT code, with our own scripts for the modes, their symmetries and their areas", "known_error": "In our tests on 40 insulators, half of 110 measured Raman lines were met within 1.4%, and nine in ten within 7%; the line of largest area was the one that is measured strongest in 8 of 10 crystals (whose spectra we took from memory), and no efficiency was set against a measured one."}, "notes": ["Strongest means of largest area. Widths aren't calculated, and a narrow line may stand taller.", "Only a few kinds of bond are examined in naming a mode's motion, so it may also stretch others.", "The remaining notes are on the crystal's structure and ground state.", "The gap in r²SCAN+rVV10 is typically 20 to 30% too narrow, by our tests."], "caution": "Some of these results are doubtful; see the notes after them.", "structure": {"cell": {"a": 6.394, "c": 20.234}, "sites": [["Mg", "6c", 0, 0, 0.1678], ["P", "6c", 0, 0, 0.4451], ["Se", "18f", 0.0016, 0.3384, 0.2514]], "relaxed_in": "r²SCAN+rVV10", "starting_structure": "a measured one from the Crystallography Open Database"}, "values": {"lines_allowed_by_symmetry": 10, "strongest_line_cm-1": 221, "strongest_line_percent_of_area": 45, "strongest_line_efficiency_1e-9_per_cm_per_sr": 3500, "total_efficiency_1e-9_per_cm_per_sr": 7700, "lines": [{"frequency_cm-1": 57, "symmetry": "Ag", "area_percent_of_strongest": 2, "kinetic_energy_and_motion": "Se 86%; turns P₂Se₆ groups"}, {"frequency_cm-1": 88, "symmetry": "Eg", "area_percent_of_strongest": 5, "kinetic_energy_and_motion": "Se 93%; turns P₂Se₆ groups"}, {"frequency_cm-1": 126, "symmetry": "Eg", "area_percent_of_strongest": 16, "kinetic_energy_and_motion": "Se 92%; bends P₂Se₆ groups"}, {"frequency_cm-1": 149, "symmetry": "Ag", "area_percent_of_strongest": 31, "kinetic_energy_and_motion": "Se 99%; bends P₂Se₆ groups"}, {"frequency_cm-1": 165, "symmetry": "Eg", "area_percent_of_strongest": 50, "kinetic_energy_and_motion": "Se 89%; bends P₂Se₆ groups"}, {"frequency_cm-1": 219, "symmetry": "Ag", "area_percent_of_strongest": 6, "kinetic_energy_and_motion": "Mg 80%, Se 20%; stretches Mg–Se"}, {"frequency_cm-1": 221, "symmetry": "Ag", "area_percent_of_strongest": 100, "kinetic_energy_and_motion": "Se 92%"}, {"frequency_cm-1": 232, "symmetry": "Eg", "area_percent_of_strongest": 6, "kinetic_energy_and_motion": "Mg 89%; stretches Mg–Se"}, {"frequency_cm-1": 453, "symmetry": "Eg", "area_percent_of_strongest": "<1", "kinetic_energy_and_motion": "P 84%; stretches P–Se antisymmetrically"}, {"frequency_cm-1": 495, "symmetry": "Ag", "area_percent_of_strongest": 5, "kinetic_energy_and_motion": "P 96%"}], "optical_modes_by_where_symmetry_allows_them": {"Raman": "5Ag + 5Eg", "infrared": "4Au + 4Eu"}, "mean_electronic_permittivity": 6.04}, "ground_state": {"method": "r²SCAN+rVV10", "program": "dft", "energy_above_hull_meV_per_atom": 0, "magnetic_order": "none"}, "notes_on_the_results": {"notes": ["In the vibration at 221 cm⁻¹, with the largest move of an atom taken as 0.1 Å, the first-order changes of length include +0.09 Å for P–Se (2.19 Å long), +0.09 Å for P–P (2.22 Å long) and −0.09 to +0.03 Å for Mg–Se (2.74 Å long).", "With a least direct gap of only 2.44 eV in r²SCAN+rVV10, the Raman strengths are rough, and in our test a gap of 1.2 eV gave ZnO the wrong strongest line. They grow fast as a gap narrows, so any error in the gap shows in them, and a laser of 2.33 eV that is near the real gap, or above it, gives other strengths, by resonance.", "A separate calculation of its harmonic spectrum, by frozen waves, found no imaginary mode at its own wavevectors."]}, "run_times": {"this_property": ["r²SCAN+rVV10 finite-difference Γ-point phonons with their ground state (10 atoms, 81 k-points): 52 s on 16 vCPUs (AMD EPYC).", "r²SCAN DFPT permittivity and Born charges with their ground state (10 atoms, 81 k-points, further k-points of its own for the field's response): 40 s on 16 vCPUs (AMD EPYC).", "r²SCAN DFPT Raman tensors and χ⁽²⁾ with their ground state (10 atoms, 4×4×4 k-mesh, further k-points of its own for the field's response): 89 s on 16 vCPUs (AMD EPYC).", "Together these used 48 vCPU-minutes."]}}